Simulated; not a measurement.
{"formula": "Mg3BiSb", "space_group": "P3m1", "property": "second-order optical susceptibility", "method": {"name": "r²SCAN perturbation theory to third order, for the electrons at low frequency with the ions held, on the structure from r²SCAN+rVV10", "program": "The DFT code for the response for the crystal's structure, with our own scripts for the figures over directions", "known_error": "In our tests on CdTe, ZnGeP₂, GaAs and ZnO, whose gaps in r²SCAN are under 1.5 eV, the largest entries were 1.2, 1.2, 1.35 and 3.2 times those measured with infrared light (ZnO's by Zu et al., arXiv:2304.14532), and a smaller entry was far rougher."}, "notes": ["The response has local fields but no excitons, and keeps r²SCAN's own gap, which is about 0.5 eV on its k-mesh, though a mesh can miss the band edges.", "d is half of χ⁽²⁾, in Voigt's notation with x along a and z along c. Symmetry, and Kleinman's at low frequency, gives the entries that aren't listed, and all change sign in the inverted crystal.", "A powder's d is Kurtz and Perry's root mean square over orientations, which ignores phase matching. The largest d is a size, without its sign.", "If spin–orbit coupling, which this response leaves out, makes the real gap narrower than r²SCAN's is without it, the electrons' response is probably larger, and if it closes or inverts the gap these values don't hold.", "The tests that give the known error had no compound of Bi.", "The remaining notes are on the crystal's structure and ground state.", "The ground state's two gaps alone don't show whether spin–orbit coupling has inverted the bands.", "Without spin–orbit coupling, the gap in r²SCAN+rVV10 of a compound of Pb, Bi or Po can be far wider than the real one, as it is in PbTe and Bi₂Te₃.", "With spin–orbit coupling a gap in r²SCAN+rVV10 is usually too narrow, unless the bands are inverted, so it needn't be nearer the real one than the gap without."], "structure": {"cell": {"a": 4.599, "c": 7.295}, "sites": [["Mg", "1a", 0, 0, 0], ["Mg", "1b", "1/3", "2/3", 0.2624], ["Mg", "1c", "2/3", "1/3", 0.6403], ["Bi", "1a", 0, 0, 0.412], ["Sb", "1b", "1/3", "2/3", 0.8627]], "relaxed_in": "r²SCAN+rVV10", "starting_structure": "a calculated one from the Materials Project"}, "values": {"powder_d_pm_per_V": 7.6, "largest_d_with_pump_and_harmonic_polarised_alike_pm_per_V": 10.9, "light_polarised_for_that_d": "at θ = 62° from z and φ = −30° from x", "d_pm_per_V": {"d31": -7.27, "d22": -4.76, "d33": 3.06}, "refractive_indices_for_light_polarised": {"across c": 3.496, "along c": 3.743}, "miller_ratio_pm_per_V": 0.005}, "ground_state": {"method": "r²SCAN+rVV10", "program": "dft", "energy_above_hull_meV_per_atom": 6, "magnetic_order": "none"}, "notes_on_the_results": {"notes": ["Miller's ratio is the powder's d over the cube of the mean linear susceptibility. The run bounds its own numerical error at 0.10 pm/V in an entry of d, which leaves out the errors of the cutoff and the PAW data.", "The structure was relaxed with older ones."]}, "run_times": {"this_property": ["r²SCAN DFPT Raman tensors and χ⁽²⁾ with their ground state (5 atoms, 100 k-points, further k-points of its own for the field's response): 20 min on 16 vCPUs (Intel Xeon)."]}}